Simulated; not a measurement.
{"material": "amorphous Si₆₄Mg₂₇Ti₉ oxide", "family": "silicate glasses and oxynitrides", "design": {"base": "Si", "second": "Mg", "second_percent": 27, "third": "Ti", "third_percent": 9, "fourth": null, "fourth_percent": 0, "nitrogen": 0}, "nominal_atomic_percent": {"Mg": 9.89, "O": 63.37, "Si": 23.44, "Ti": 3.3}, "method": "One cell of this glass, which learned potentials quenched from the melt and DFT then relaxed. One cell's values scatter about the glass's. Springs kept the hot anions from pairing. So fast a quench leaves more disorder than a real glass has, and the composition may really crystallise or unmix. VASP then calculated the cells in r²SCAN+rVV10 at one k-point, without spin. A cell counts as relaxed if no force is over 0.15 eV/Å. A learned potential proposes how the ions follow a strain or a field, and directions in which it slides are pinned. That can leave one cell's modulus a fifth too high. The moduli are Voigt's averages, an upper bound. Neighbours are counted within 1.32 times the cation's usual distance to its three nearest anions, and their means are over the cations. The mean bond length averages each kind of bond's median. The formation energy is from the elements' crystals and molecules, whose runs had their own cutoff and k-meshes, with no correction. The electrons' responses are plain r²SCAN's. The spectrum is of independent electrons on a finer mesh, with the empty bands raised by HSE06's shift. Tauc's line is fitted where α is 30,000 to 100,000 per cm, and no gap is given where it ends well below the cells' lowest transitions. The index is at 633 nm, from ε∞ in a finite field, with that spectrum's dispersion.", "check_against_measurements": {"summary": "Against measurements on dense films and bulk glasses of oxides and oxynitrides, this method's mean error, and its root-mean-square error in a change, were: density 1% low and 5% (45 cases); Young's modulus 18% low and 21% (29 cases); index 1% high and 3% (34 cases); dielectric constant κ 3% low and 37% (76 cases); Tauc gap 13% low and 23% (31 cases, and 1 with no value). Over amorphous materials of all sorts, they were 1% high and 2% for 50 bond lengths, and 1% high and 13% for 53 coordination numbers. No formation energy or thermal conductivity was compared.", "properties": {"density": {"bar": "met", "least_change_taken_as_resolved": "12%"}, "Young's modulus": {"bar": "missed, with an error in a change of 21% (23% among films), against a bar of 11% and 64% for predicting no change", "least_change_taken_as_resolved": "26%"}, "refractive index": {"bar": "missed, with an error in a change of 4.1% among films, against a bar of 3.5% and 19% for predicting no change", "least_change_taken_as_resolved": "7%"}, "dielectric constant κ": {"bar": "missed, with an error in a change of 37% (45% among films), against a bar of 15% and 90% for predicting no change", "least_change_taken_as_resolved": "57%"}, "Tauc gap": {"bar": "missed, with an error in a change of 23%, against a bar of 9% and 39% for predicting no change", "least_change_taken_as_resolved": "26%"}, "mean bond length": {"bar": "missed, with an error in a change of 2.7% among films, against a bar of 2% and 22% for predicting no change", "least_change_taken_as_resolved": "4%"}, "mean coordination number": {"bar": "missed, with an error in a change of 13% (15% among films), against a bar of 10% and 69% for predicting no change", "least_change_taken_as_resolved": "17%"}}}, "atoms_in_the_cell": {"Mg": 10, "O": 64, "Si": 24, "Ti": 3}, "density_g_per_cm3": 2.593, "youngs_modulus_gpa": 71.429, "mean_coordination": 4.216, "mean_bond_length_angstrom": 1.762, "formation_energy_ev_per_atom": -3.003, "static_dielectric_constant": 5.741, "refractive_index": 1.586, "tauc_gap_ev": 4.348, "bulk_modulus_gpa": 45.718, "shear_modulus_gpa": 28.811, "electronic_dielectric_constant": 2.475, "hse06_gap_between_levels_at_gamma_ev": 4.579, "failures": [], "structure_from_the_learned_potential": {"cubic_cell_side_angstrom": 10.994, "positions_angstrom": {"Mg": [[7.515, 0.012, 4.635], [4.171, 0.057, 4.163], [9.259, 0.535, 2.299], [6.152, 2.851, 7.295], [8.937, 3.154, 0.826], [4.522, 8.252, 2.951], [6.975, 10.983, 7.784], [2.254, 2.343, 4.827], [0.091, 4.458, 5.062], [2.636, 5.65, 3.852]], "O": [[10.697, 0.259, 6.157], [9.861, 3.681, 7.551], [7.06, 5.078, 5.774], [7.485, 10.038, 9.31], [1.262, 1.455, 9.653], [7.555, 6.428, 9.484], [3.4, 4.623, 2.046], [7.51, 9.818, 6.208], [3.138, 5.602, 8.032], [5.998, 0.855, 3.729], [7.905, 1.77, 7.503], [7.895, 1.92, 1.96], [8.658, 9.986, 0.72], [4.906, 4.096, 6.584], [2.273, 9.228, 9.451], [7.491, 4.502, 0.196], [2.747, 6.778, 5.706], [2.791, 8.133, 0.661], [4.8, 5.479, 4.255], [3.111, 2.56, 8.106], [3.691, 1.397, 5.689], [1.322, 9.662, 4.809], [9.27, 2.543, 9.801], [10.815, 0.351, 3.529], [2.708, 0.105, 7.697], [2.37, 0.759, 3.551], [3.004, 5.662, 10.635], [5.73, 0.782, 1.108], [3.533, 8.727, 7.243], [10.35, 1.61, 0.997], [9.611, 5.031, 1.609], [8.803, 1.429, 4.604], [10.057, 10.683, 9.686], [5.198, 6.832, 6.424], [0.306, 2.529, 4.999], [1.023, 3.969, 9.062], [4.319, 7.53, 9.563], [2.38, 4.308, 5.426], [0.498, 7.044, 1.593], [9.545, 5.467, 5.004], [7.373, 3.909, 8.614], [9.379, 8.211, 9.888], [7.45, 5.317, 3.296], [0.784, 5.152, 3.377], [2.919, 3.131, 10.736], [4.452, 8.859, 4.8], [5.306, 1.1, 7.696], [6.231, 9.105, 1.575], [5.869, 6.122, 1.512], [8.219, 9.979, 3.15], [5.306, 5.062, 9.547], [0.752, 5.408, 6.923], [0.877, 9.173, 7.308], [8.575, 7.608, 7.414], [4.108, 10.068, 2.388], [4.508, 9.895, 10.722], [5.652, 3.123, 2.406], [2.762, 7.385, 3.002], [1.014, 4.522, 0.893], [1.222, 9.531, 2.22], [8.309, 7.585, 1.751], [10.084, 5.906, 8.92], [7.759, 7.456, 4.909], [9.906, 8.807, 5.563]], "Si": [[5.464, 5.339, 5.807], [10.336, 1.25, 4.897], [1.767, 8.023, 1.902], [0.173, 9.71, 5.962], [8.388, 8.459, 6.039], [2.386, 5.434, 6.607], [8.074, 5.849, 4.765], [8.807, 9.723, 10.08], [5.111, 10.298, 1.173], [7.846, 9.137, 1.861], [10.926, 4.755, 8.176], [2.598, 4.458, 0.618], [0.173, 5.469, 1.931], [1.281, 10.589, 3.448], [3.751, 1.265, 7.285], [8.922, 7.061, 8.876], [4.017, 7.873, 5.982], [6.361, 1.655, 2.354], [2.12, 2.773, 9.36], [2.325, 9.571, 7.893], [3.967, 5.966, 9.39], [6.9, 4.99, 9.755], [3.492, 8.695, 10.345], [8.665, 2.89, 8.329]], "Ti": [[5.221, 4.827, 2.566], [7.814, 5.885, 1.615], [10.594, 1.26, 10.3]]}}, "structure_relaxed_by_dft": {"cubic_cell_side_angstrom": 11.011, "positions_angstrom": {"Mg": [[7.532, 0.026, 4.653], [4.175, 0.06, 4.167], [9.277, 0.539, 2.309], [6.159, 2.851, 7.314], [8.946, 3.155, 0.83], [4.523, 8.275, 2.957], [6.971, 10.996, 7.803], [2.262, 2.352, 4.813], [0.102, 4.463, 5.059], [2.637, 5.66, 3.856]], "O": [[10.731, 0.277, 6.164], [9.876, 3.677, 7.574], [7.074, 5.094, 5.779], [7.488, 10.053, 9.332], [1.265, 1.452, 9.671], [7.577, 6.429, 9.506], [3.403, 4.629, 2.043], [7.509, 9.839, 6.221], [3.146, 5.609, 8.043], [6.01, 0.858, 3.735], [7.914, 1.762, 7.527], [7.91, 1.912, 1.961], [8.66, 9.99, 0.725], [4.918, 4.102, 6.596], [2.287, 9.258, 9.467], [7.503, 4.494, 0.198], [2.757, 6.777, 5.71], [2.803, 8.151, 0.663], [4.811, 5.486, 4.26], [3.1, 2.562, 8.105], [3.701, 1.409, 5.68], [1.321, 9.677, 4.817], [9.283, 2.542, 9.829], [10.833, 0.349, 3.536], [2.711, 0.102, 7.676], [2.372, 0.755, 3.554], [3.007, 5.671, 10.65], [5.729, 0.793, 1.115], [3.52, 8.726, 7.253], [10.367, 1.614, 1.015], [9.629, 5.039, 1.607], [8.824, 1.439, 4.604], [10.057, 10.712, 9.706], [5.205, 6.843, 6.43], [0.315, 2.539, 4.988], [1.026, 3.974, 9.081], [4.323, 7.544, 9.576], [2.389, 4.309, 5.424], [0.507, 7.049, 1.583], [9.572, 5.481, 5.031], [7.386, 3.911, 8.63], [9.389, 8.225, 9.904], [7.483, 5.342, 3.303], [0.786, 5.158, 3.377], [2.932, 3.134, 10.746], [4.454, 8.87, 4.807], [5.305, 1.102, 7.701], [6.236, 9.129, 1.594], [5.89, 6.114, 1.502], [8.231, 10.009, 3.163], [5.316, 5.075, 9.56], [0.763, 5.395, 6.929], [0.869, 9.196, 7.326], [8.585, 7.623, 7.425], [4.108, 10.089, 2.397], [4.522, 9.909, 10.744], [5.677, 3.139, 2.412], [2.769, 7.392, 3.003], [1.016, 4.52, 0.889], [1.218, 9.536, 2.227], [8.313, 7.596, 1.793], [10.102, 5.918, 8.921], [7.778, 7.474, 4.92], [9.905, 8.858, 5.577]], "Si": [[5.476, 5.348, 5.814], [10.359, 1.259, 4.902], [1.775, 8.031, 1.9], [0.175, 9.735, 5.975], [8.394, 8.482, 6.054], [2.399, 5.429, 6.616], [8.099, 5.864, 4.778], [8.814, 9.738, 10.102], [5.114, 10.32, 1.18], [7.853, 9.151, 1.88], [10.944, 4.758, 8.186], [2.602, 4.462, 0.613], [0.178, 5.474, 1.926], [1.282, 10.599, 3.451], [3.749, 1.272, 7.281], [8.937, 7.072, 8.887], [4.016, 7.88, 5.991], [6.373, 1.662, 2.358], [2.121, 2.773, 9.372], [2.324, 9.588, 7.904], [3.973, 5.978, 9.403], [6.911, 4.992, 9.775], [3.503, 8.713, 10.362], [8.678, 2.887, 8.353]], "Ti": [[5.216, 4.839, 2.564], [7.837, 5.891, 1.62], [10.615, 1.263, 10.333]]}}, "run_times": ["melt and quench on the learned potential PET-MAD-S 1.6 (with VASP's single points, to correct its pressure), 6 runs (101 atoms): 3,613 to 4,026 s each on 4 vCPUs (Intel Xeon).", "r²SCAN+rVV10 relaxation in VASP, 6 runs (101 atoms): 296 to 622 s each on 16 vCPUs (AMD EPYC, Intel Xeon).", "r²SCAN response to a field in VASP, 4 runs (101 atoms): 1,320 to 2,989 s each on 16 vCPUs (AMD EPYC).", "r²SCAN+rVV10 force constants in VASP, 4 runs (101 atoms): 428 to 834 s each on 16 vCPUs (AMD EPYC).", "r²SCAN+rVV10 elastic constants in VASP, 5 runs (101 atoms): 759 to 2,054 s each on 16 vCPUs (AMD EPYC, Intel Xeon).", "HSE06 levels in VASP, 4 runs (101 atoms): 115 to 197 s each on 16 vCPUs (AMD EPYC, Intel Xeon).", "r²SCAN optical spectrum in VASP, 4 runs (101 atoms): 465 to 563 s each on 16 vCPUs (AMD EPYC, Intel Xeon).", "r²SCAN+rVV10 elastic constants in VASP, with no result: 1,177 s on 16 vCPUs (AMD EPYC)."]}